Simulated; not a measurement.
{"formula": "Ti2CSe", "space_group": "P6_3/mmc", "property": "electric field gradients and quadrupole couplings", "method": {"name": "r²SCAN", "program": "dft", "known_error": "In our tests on 74 crystals, 83 quadrupole couplings of various elements lay typically 10% from the measured ones, and within 25% four times in five, though small ones can be far off."}, "notes": ["The gradients are for atoms at rest. Vzz is the tensor's principal value of largest size. A coupling is the size of eQVzz/h, for the isotope's tabulated quadrupole moment Q (Stone, IAEA, INDC(NDS)-0833, 2021)."], "caution": "Some of these results are doubtful; see the notes after them.", "structure": {"cell": {"a": 3.264, "c": 11.636}, "sites": [["Ti", "4f", "1/3", "2/3", 0.5933], ["C", "2a", 0, 0, 0], ["Se", "2c", "1/3", "2/3", 0.25]], "relaxed_in": "r²SCAN", "starting_structure": "a calculated one, made by putting other elements into a structure from the Materials Project or the Crystallography Open Database and relaxing it with the learned potential PET-OMat"}, "values": {"sites": {"Ti": {"Vzz_1e21_V_per_m2": 1.12, "asymmetry": 0.0, "Vzz_axis": "along c", "isotope": "49Ti", "quadrupole_coupling_size_MHz": 6.7, "highest_NQR_line_MHz": 1.44}, "C": {"Vzz_1e21_V_per_m2": 0.29, "asymmetry": 0.0}, "Se": {"Vzz_1e21_V_per_m2": 5.26, "asymmetry": 0.0}}}, "ground_state": {"method": "r²SCAN", "program": "dft", "energy_above_hull_meV_per_atom": 0, "magnetic_order": "none"}, "notes_on_the_results": {"notes": ["At C and Se, a coarser mesh of k-points may change the gradient by up to a quarter, or by 0.04 × 10²¹ V/m² where it is small."]}, "run_times": {"this_property": ["r²SCAN single point with electric field gradients (8 atoms, 4,375 k-points): 11 s on 16 vCPUs (AMD EPYC).", "r²SCAN single point with electric field gradients (8 atoms, 2,166 k-points): 16 s on 4 vCPUs (AMD EPYC).", "Together these used 4.0 vCPU-minutes."]}}